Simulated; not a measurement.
{"formula": "Cu2HgSnTeS3", "space_group": "Cm", "property": "surface energy and work function", "of": {"face": "(1 1 0)", "terminations": ["Hg, with Te at 0.57 Å beneath it as cut", "S, with Cu at 0.88 Å beneath it as cut"]}, "method": {"name": "r²SCAN on a slab", "program": "dft", "known_error": "In our r²SCAN tests, work functions were 0.2 eV too low on average and up to 0.7 (37 faces of 16 crystals), and five elements' mean surface energies within 21% of measurement; compounds' are untested."}, "notes": ["The surface stress is rough: in our test on one face of a metal, it went from 0.8 to 1.9 N/m with the mesh and the thickness.", "The cut breaks 5.5 Hg–S (2.60 to 2.61 Å), 2.8 Cu–S (2.33 Å) and 2.8 Cu–Te (2.59 Å) bonds per nm², for the two new faces together.", "The slab's two sides differ, so its energy and stress are their means, and any pair of numbers is in the order of the terminations.", "The slab is bare and stoichiometric. A learned potential (PET-OMat) chose its cut and starting positions, from which r²SCAN relaxed it, with its middle held. A reconstruction may have been missed, and no other thickness was tried.", "The values leave out spin–orbit coupling.", "The remaining notes are on the crystal's structure and ground state.", "r²SCAN puts Cu's and Ag's filled d levels too high, so such a compound's gap is typically 0.6 to 1.1 eV too narrow, and can close."], "caution": "Some of these results are doubtful; see the notes after them.", "structure": {"cell": {"a": 8.133, "b": 8.127, "c": 6.918, "beta": 125.11}, "sites": [["Cu", "4b", 0, 0.2234, 0], ["Hg", "2a", 0.4889, 0, 0.4655], ["Sn", "2a", 0.9668, 0, 0.4674], ["Te", "2a", 0.3774, 0, 0.7744], ["S", "2a", 0.8794, 0, 0.7538], ["S", "4b", 0.3453, 0.2612, 0.1969]], "relaxed_in": "r²SCAN", "starting_structure": "a calculated one from the Open Quantum Materials Database", "slab": {"atoms": 24, "thickness_A": 15.4, "surface_cell": {"a": 5.75, "b": 6.92, "gamma": 114.0}}}, "values": {"mean_surface_energy_J_per_m2": 0.46, "work_function_eV": [5.05, 6.16], "mean_tensile_surface_stress_averaged_over_directions_N_per_m": 0.9, "outer_atoms_move_out_from_slab_middle_A": [{"Hg": -0.3}, {"S": -0.25}]}, "ground_state": {"method": "r²SCAN", "program": "dft", "energy_above_hull_meV_per_atom": 70, "magnetic_order": "none"}, "notes_on_the_results": {"notes": ["Relaxing moves Hg atoms by up to 1.7 Å, so the values are of a face that has rearranged, and may no longer end as it was cut.", "Another cut of this face gives 0.35 J/m², as the mean of its two sides.", "Another cut of this face gives 0.44 J/m², as the mean of its two sides."]}, "run_times": {"this_property": ["The learned potential PET-OMat, first guess at the structure, which DFT may not use (8 atoms): 8 s on 4 vCPUs (Intel Xeon).", "The learned potential PET-OMat, screening and relaxations of candidate slabs, 3 runs (at most 112 atoms): from 62 s (1 face) to 2.8 min (13 faces) on 16 vCPUs, summing to 4.9 min.", "r²SCAN relaxation in a fixed cell (24 atoms, 49 k-points, cell with vacuum, 6 steps): 7 s on one H100 GPU.", "r²SCAN relaxation in a fixed cell, 5 runs (cell with vacuum): from 47 s (24 atoms, 36 k-points, 6 steps) to 3.9 min (48 atoms, 21 k-points, 9 steps) on 16 vCPUs (AMD EPYC), summing to 9.9 min.", "r²SCAN single point, 10 runs: from 29 s (8 atoms, 1,200 k-points) to 2.9 min (48 atoms, 48 k-points, cell with vacuum) on 16 vCPUs (AMD EPYC), summing to 14 min.", "r²SCAN single point (8 atoms, 1,024 k-points): 4 s on one H100 GPU.", "r²SCAN single point with band energies, 2 runs (cell with vacuum): 87 s (24 atoms, 100 k-points, bands at 38 k-points) and 3.4 min (48 atoms, 48 k-points, bands at 17 k-points) on 16 vCPUs (AMD EPYC).", "Together these used 9.1 vCPU-hours and 10 s of an H100.", "These runs were for 6 cuts of its faces together."]}}